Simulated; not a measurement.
{"step": "N(CH3)2* + O* → CH3NCH2* + OH*", "face": "Ru(0001)", "about": "Part of a network of reactions for the thermal atomic layer deposition of Ru on itself. The slab was cut from the crystal at rev-vdW-DF2's lattice (a = 2.711, c = 4.276 Å), and is 6.4 Å thick, with its lowest 50% of atoms held. In rev-vdW-DF2's tests of this slab with Cl, CO and an adatom, a finer k-mesh than the energies' moved an energy of adsorption by up to 0.01 eV (0.5%), a wider cell (where the site was the same) by 0.01 eV (0.6%), and more held layers by 0.07 eV (3.3%), where the percentages are of those energies' mean size.", "method": "Plane-wave PAW DFT in our DFT code. rev-vdW-DF2 made the structures and vibrations, from starts that learned potentials proposed, and r²SCAN+rVV10, optB88-vdW and RPBE are single points on those structures. optB88-vdW is close kin to rev-vdW-DF2, so their agreement shows little, and RPBE has no dispersion, so it binds large fragments too weakly. A star marks what is adsorbed. Each fragment is alone in its cell on a clean face, where a film that grows is crowded and rough. Energies are electronic, with no zero-point energy unless they say so. The slab is Ru64, with its lowest 32 atoms held, in a cell of 1.02 nm² by 22.5 Å, with a dipole correction. Its k-mesh is 2×2 shifted for structures and 3×3 shifted for energies, which are extrapolated from a Gaussian smearing of 0.2 eV. Each energy had a search for lower electronic states. rev-vdW-DF2's also tested for a magnet, and the other methods have spin only where it found one. Wavenumbers are with the slab held still, so by the reduced mass the stretch of a bond to one of its atoms is too low, by up to about half where that atom is much the lighter. Reactants and products are each at their lowest found, and apart, from runs that aren't among those timed here. Atoms count as bonded within 1.22 times the sum of their covalent radii plus 0.1 Å, and hollows of different stacking aren't told apart.", "search": "The learned potential PET-MAD began 18 scans and 40 guesses with the bonds half made, and refined the lowest, which it also tried at 24 other places. Another learned potential climbed from 32 copies of the lowest tops. DFT tried 3 of the lowest paths, and a lower one may exist. Moves between sites and conformers are taken to be faster than the step. One calculator jumped between all these structures, which is the likely cause of any warning on its trajectory's energy.", "known_errors": ["Against 15 barriers of small molecules on Ru, Rh, Ir and NiAl, derived from measurements (three are those of functionals that match molecular beams, one of them RPBE), the mean absolute error was 0.41 eV (46% of the mean size) in rev-vdW-DF2, 0.50 (55%) in r²SCAN+rVV10, 0.35 (39%) in optB88-vdW and 0.16 (18%) in RPBE. On average rev-vdW-DF2 put the 7 from the gas 0.56 eV (77%) too low, the 5 splittings on the surface 0.29 eV (31%) too low and the 3 recombinations 0.28 eV (22%) too high. In rev-vdW-DF2, 29 differences between them of over 0.2 eV (0.87 on average) were 58% off, and 86% had the right sign. So rev-vdW-DF2 missed our pass mark (0.2 eV and 25%, with differences under 50% off and 85% right in sign). RPBE met it. Trends between faces are barely tested. No measured case had a halogen, a precursor or a large ligand, or was on Mo or a silicide.", "A random 162 steps were searched again on PET-MAD alone, about three times as hard and from another seed. In rev-vdW-DF2 its top was over 0.1 eV lower (about 14% of a typical barrier) in 24, and that much higher in 11. Only 10 of the lower ones were converged saddles that lead to the products, and those were at most 0.5 eV lower.", "As a test of the program alone, VASP made r²SCAN+rVV10 single points on the same structures for 1099 steps of smaller fragments without spin. Its barriers differed from our DFT code's by a mean 0.004 eV (0.6% of their mean size), and by at most 0.03."], "outcome": "The top is a saddle that was converged on DFT's forces, with a negative curvature along its mode. DFT relaxations from its two sides gave the structures before and after it. Those could stop at 0.05 eV/Å, so either may be a shelf and no true minimum.", "top_above_the_reactants_eV": {"rev-vdW-DF2": 1.37, "r²SCAN+rVV10": 1.44, "optB88-vdW": 1.45, "RPBE": 1.44, "range": "0.08 eV, 6% of their mean size (0.08 eV without RPBE)"}, "reaction_energy_eV": {"rev-vdW-DF2": 0.36, "r²SCAN+rVV10": 0.44, "optB88-vdW": 0.4, "RPBE": 0.38, "range": "0.08 eV, 20% of their mean size (0.08 eV without RPBE)", "signs": "agree"}, "rates": {"about": "By transition-state theory, at kT/h over the highest in free energy of the top and the two sides, with no tunnelling, diffusion or count of equivalent paths. Where two fragments meet, a constant is per site, and is to be multiplied by both coverages. The adsorbate's atoms vibrate harmonically on a rigid slab, with imaginary modes and those under 50 cm⁻¹ raised to that, which understates the entropy of what is loosely bound.", "°C": [200, 300, 400], "forward": {"rev-vdW-DF2_zero_point_change_to_the_top_eV": -0.13, "rev-vdW-DF2_prefactor_over_the_top_at_300_°C_per_s": "3.4e+12", "log10_rate_constant_per_s": {"rev-vdW-DF2": [-0.6, 1.7, 3.4], "r²SCAN+rVV10": [-1.4, 1.0, 2.8], "optB88-vdW": [-1.5, 1.0, 2.7], "RPBE": [-1.4, 1.1, 2.8], "range": [0.9, 0.7, 0.7], "range_without_RPBE": [0.9, 0.7, 0.7]}}, "backward": {"rev-vdW-DF2_zero_point_change_to_the_top_eV": -0.1, "rev-vdW-DF2_prefactor_over_the_top_at_300_°C_per_s": "2.6e+12", "log10_rate_constant_per_s": {"rev-vdW-DF2": [2.8, 4.5, 5.6], "r²SCAN+rVV10": [2.8, 4.5, 5.7], "optB88-vdW": [2.3, 4.1, 5.3], "RPBE": [2.2, 4.0, 5.2], "range": [0.6, 0.5, 0.5], "range_without_RPBE": [0.5, 0.4, 0.4]}}}, "in_rev-vdW-DF2": {"apart": {"N(CH3)2*": "N to 2 Ru", "O*": "O to 3 Ru", "CH3NCH2*": "C to 1 Ru; N to 2 Ru", "OH*": "O to 3 Ru"}, "along_the_path": {"before": {"eV_against_the_top_on_the_structures_mesh": -1.21, "parting_C1–H4_Å": 1.1, "forming_H4–O10_Å": 2.33, "bonded": "N to 2 Ru; H to 1 Ru; O to 3 Ru"}, "top": {"eV_against_the_top_on_the_structures_mesh": 0.0, "parting_C1–H4_Å": 1.44, "forming_H4–O10_Å": 1.24, "bonded": "C to 1 Ru; H to 1 Ru; N to 2 Ru; O to 3 Ru"}, "after": {"eV_against_the_top_on_the_structures_mesh": -0.96, "parting_C1–H4_Å": 3.71, "forming_H4–O10_Å": 0.97, "bonded": "C to 1 Ru; N to 2 Ru; O to 3 Ru"}}, "at_the_top": {"bonds_to_the_slab_Å": {"C1–Ru(s)": [2.31], "H4–Ru(s)": [1.9], "N5–Ru(s)": [2.11, 2.13], "O10–Ru(s)": [2.02, 2.03, 2.29]}, "own_bonds_Å": {"C1–N5": 1.46, "N5–C6": 1.47, "H4–O10": 1.24}, "bader_charge_e": -1.06, "bader_charges_e": {"C1": 0.04, "N5": -0.97, "C6": 0.32, "O10": -0.95}, "work_function_eV": {"clean": 5.3, "with_it": 4.56}, "d_band_centre_of_the_bonded_atoms_when_clean_eV": -1.46, "largest_move_of_a_slab_atom_Å": 0.13, "wavenumbers_cm-1": "1322i 130 154 177 228 266 310 359 374 395 469 590 653 900 992 1053 1069 1090 1148 1172 1374 1379 1395 1423 1529 2798 2844 2927 2951 2964", "structure_Å": "C1 0.00 0.00 2.22; H2 -1.00 0.26 2.61; H3 0.73 0.12 3.06; H4 0.86 1.08 1.81; N5 0.08 -1.36 1.71; C6 0.05 -2.37 2.77; H7 -0.88 -2.28 3.36; H8 0.92 -2.25 3.43; H9 0.08 -3.39 2.35; O10 1.74 1.83 1.37; Ru(s) 0.07 0.92 0.10; Ru(s) 1.44 -1.48 0.07; Ru(s) -1.19 -1.45 0.03; Ru(s) 2.95 0.88 0.05; Ru(s) 1.49 3.37 0.06"}}, "run_times": ["a search for a fragment's poses with the learned potential PET-MAD (73 atoms): 588 s on 16 vCPUs (AMD EPYC).", "a search for a step's saddles with the learned potential PET-MAD (74 atoms): 1,327 s on 16 vCPUs (AMD EPYC).", "rev-vdW-DF2 search for a saddle and its ends in our DFT code, with the learned potential PET-MAD choosing the steps (74 atoms): 1,018 s on 16 vCPUs (AMD EPYC).", "rev-vdW-DF2 relaxation of a slab in our DFT code (64 atoms): 29 s on 16 vCPUs (AMD EPYC).", "rev-vdW-DF2 single point on a slab in our DFT code, with a search for lower electronic states, 3 runs (64 to 74 atoms): 16 to 374 s each on 16 vCPUs (AMD EPYC).", "r²SCAN+rVV10 single point on a slab in our DFT code, with a search for lower electronic states, 2 runs (64 to 74 atoms): 130 to 237 s each on 16 vCPUs (AMD EPYC).", "optB88-vdW single point on a slab in our DFT code, with a search for lower electronic states, 2 runs (64 to 74 atoms): 32 to 68 s each on 16 vCPUs (AMD EPYC).", "RPBE single point on a slab in our DFT code, with a search for lower electronic states, 2 runs (64 to 74 atoms): 24 to 76 s each on 16 vCPUs (AMD EPYC).", "searches for saddles and their ends with a learned potential, and not DFT (74 atoms): 17 s on one shared H100.", "rev-vdW-DF2 force constants of an adsorbate by finite differences in our DFT code, 2 runs (74 atoms): 522 to 536 s each on 16 vCPUs (AMD EPYC)."]}